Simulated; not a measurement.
{"defect": "interstitial Cl", "place": "3.2 Å into the amorphous InGaZn₄O₇ from interface 2, amorphous InGaZn₄O₇ over amorphous HfO₂", "stack": "amorphous HfO₂ on amorphous InGaZn₄O₇", "series": ["an interstitial at one place by the interface (at atom O188) in a stack of amorphous HfO₂ on amorphous InGaZn₄O₇, by its element"], "model": "The clean cell has 263 atoms and is 11.0 × 11.0 Å in the plane. It repeats 14 Å of amorphous InGaZn₄O₇ and 12 Å of amorphous HfO₂, with no vacuum. The periodic stack has 14 Å of amorphous InGaZn₄O₇ and 12 Å of amorphous HfO₂, with two abrupt interfaces and no hydrogen. Both glasses were melted and quenched together, with walls to keep their cations from mixing, on the learned potential NEP89, and then annealed on the learned potential PET-MAD, while a restraint kept the layers from polarising along the normal. This one was chosen from 10 that r²SCAN relaxed, by their energies, gaps, built-in fields and odd coordinations. r²SCAN aged it by keeping whichever of 560 local disturbances lowered it, and relaxed its atoms and its period at a fixed area. It is one model of many possible local structures.", "method": "Plane-wave PAW DFT in our DFT code, with waves that fade out about a cutoff of 510 eV and end at 561, the one k-point (¼, ¼, ¼) and 0.01 eV of Gaussian smearing. The meta-GGA r²SCAN and the screened hybrid HSE06 each relaxed all the atoms, at a fixed lattice. The learned potential PET-MAD, which knows no charge, relaxed 106 starts near this site and proposed 32 forms. Rough neutral single points, and then the relaxed states' orbitals, suggested which charges could be stable with the Fermi level between about -0.3 and 4.1 eV on HSE06's scale below. No charge past ±4 was tried, nor past ±2 in a cell that differs from the clean one only by an O atom or an added H. r²SCAN relaxed the likeliest forms, and some that were built by rule, with the charge +3, +2, +1, 0 or −1. In each charge that it held, it also relaxed any new form among the lowest two that another learned potential found from those forms and 32 or more distortions. That search had two rounds, whose starts and forms are counted together, repeats included. The second had more and other distortions, and handed up to twice as many forms to r²SCAN. HSE06 relaxed the lowest of them and further starts, with the charge +3, +2, +1, 0 or −1. Each charge's lowest state was then solved again, in every functional, with a free spin and a search for lower electronic states. A charge counts only if it stays at the defect. Its periodic images are removed by this study's own solution of Komsa and Pasquarello's model, with a Gaussian charge and a fitted dipole between layers of calculated permittivity, lined up at the far atoms. As a check, HSE06 relaxed each state again in a cell of twice the area, without that search. A layer's band edges are calculated apart, in the same functional on a k-mesh, and lined up by the potential at its inner atoms. They are the bulk material's, and lack a thin layer's confinement, though a monolayer's are those of the lone sheet. A crystal's have r²SCAN's shift from spin–orbit coupling, which nothing else has, and a glass's lie in the tails of its bands. No energy has vibrations or temperature.", "known_errors": "Against 10 measured levels of dangling bonds at Si and SiC under SiO₂, HSE06 was 0.58 eV off on average (28% of the gap). That failed our check, as it did no better between like cases than predicting no change. On Si its +1/0 levels were on average 0.31 eV too low (28%), and its 0/−1 levels 0.13 eV too high (12%). On SiC those of a C adatom over a second-layer C, which may not be the measured centre, were 2.01 eV too high (62%). Against 46 measured levels of main-group defects in bulk crystals, placed in the middle of such stacks' channels, HSE06 gave a value for 43, and was 0.13 eV off on average (7% of the gap). That missed our marks, but beat predicting no change between like cases. Against 24 measured levels of transition metals placed likewise, HSE06 was 0.18 eV off on average (13% of the gap). That passed our check. Against 9 measured levels in insulators, which are less surely assigned, HSE06 gave a value for 7, and was 0.54 eV off on average (8% of the insulator's calculated gap), mostly too low. That missed our marks, but beat predicting no change between like cases. Against 36 measured valence offsets at insulators, HSE06 was 0.73 eV off on average (36% of their size), mostly too low. That missed our marks, but beat predicting no change between like cases. HSE06's isotropic hyperfine couplings were a median of 22% from 9 measured ones. That missed our marks, but beat predicting no change between like cases. A 4×4 k-mesh moved r²SCAN's formation energies of seven defects by up to 0.03 eV (about 1%) in a stack on Si that is 12 Å wide, and a Si vacancy's by 0.18 eV (about 5%) in one of 11 Å. The search for forms had one round unless the method says two, and it can miss a lower one, above all in a glass. After one round, a harder search put some charge over 0.1 eV lower in r²SCAN in 18 of 70 random defects, by 0.55 eV on average (19% of those formation energies) and up to 1.3. After two, a third round did so in 8 of 50 others, by 0.47 eV on average (23% of those formation energies) and up to 1.0. A state with fewer than two unpaired electrons had our DFT code's light search for lower electronic states, and its standard one lowered none of 180 such states. In 139 defects, VASP's r²SCAN levels on the same structures differed by 0.02 eV on average (0.8% of the first layer's HSE06 gap).", "notes": ["In HSE06 these atoms have left their sites in the clean stack, by up to 1.8 Å: in charge +3 and +2, O197. The energies and levels of such a charge include that rearrangement.", "In charge −1 the atoms ended in different forms in HSE06 and r²SCAN, so part of their difference is one of structure.", "In HSE06's charge +3 and +2 the stack's own anions have bonded to each other (O188–O197 and O197–O226), which takes two holes. A level that makes such a bond may be the stack's own, and the search reaches it beside only some defects.", "A cell of twice the area moves HSE06's energy of charge +3 by +0.41 eV and +1 by -0.22 eV, so the values aren't converged to better than that.", "In a cell of twice the area, charge +3, +2 and +1 relaxed to other bonds, which is part of its change there.", "A level within about 1 eV of an edge of amorphous InGaZn₄O₇ may be that of a carrier which the glass traps by itself, beside the defect.", "In charge +3 it lies 0.1 Å into the amorphous InGaZn₄O₇ from interface 2, amorphous InGaZn₄O₇ over amorphous HfO₂.", "In charge +2 it lies 0.2 Å into the amorphous InGaZn₄O₇ from interface 2, amorphous InGaZn₄O₇ over amorphous HfO₂.", "In the cell of twice the area, the stack rearranged far from the defect in charge −1, so that gives no check."], "conventions": "Edges, levels and orbitals count from each functional's own valence edge of amorphous InGaZn₄O₇, where that layer comes nearest to the defect. A formation energy has the Fermi level there, and exchanges atoms with Cl₂ molecules. Atoms keep their numbers in the clean stack. The near atoms' places count from the defect's centre, with z across the layers. Each is at its periodic image nearest that, so a bond may cross the cell's edge. An IAO charge is an atom's charge in our DFT code's intrinsic atomic orbitals. A distortion includes any shift of whole layers against each other, which so small a cell can exaggerate.", "band_edges_eV": {"HSE06": {"amorphous InGaZn₄O₇": {"valence": 0.0, "conduction": 2.47}, "amorphous HfO₂": {"valence": -0.03, "conduction": 5.53}}, "HISS": {"amorphous InGaZn₄O₇": {"valence": 0.0, "conduction": 3.4}, "amorphous HfO₂": {"valence": -0.05, "conduction": 6.3}}, "TASK": {"amorphous InGaZn₄O₇": {"valence": 0.0, "conduction": 2.25}, "amorphous HfO₂": {"valence": -0.2, "conduction": 5.11}}, "r²SCAN": {"amorphous InGaZn₄O₇": {"valence": 0.0, "conduction": 1.32}, "amorphous HfO₂": {"valence": -0.13, "conduction": 4.31}}}, "lowest held charges as the Fermi level rises through the gap of amorphous InGaZn₄O₇": {"HSE06": ["+3", "+2", "+1", "−1"], "HISS": ["+3", "+2", "+1", "0", "−1"], "TASK": ["+1", "−1"], "r²SCAN": ["+1", "0", "−1"]}, "charge_transition_levels": [{"charges": "+3/+2", "eV": {"HSE06": 0.51, "HISS": 0.89, "TASK": -0.64}, "against amorphous InGaZn₄O₇": {"in the gap": ["HSE06", "HISS"], "under the valence edge": ["TASK"]}, "in_HSE06": {"both_charges_can_be_the_lowest": true, "mass_weighted_distortion_angstrom_root_u": 9.8, "note": "The two charges differ in their bonds, so the distortion and any relaxation energy include that rebonding, which may have a barrier.", "from the edges of amorphous InGaZn₄O₇, eV": {"over_valence": 0.51, "under_conduction": 1.96}, "from the edges of amorphous HfO₂, eV": {"over_valence": 0.54, "under_conduction": 5.02}, "eV in a cell of twice the area": 0.23}}, {"charges": "+2/+1", "eV": {"HSE06": 0.84, "HISS": 1.27, "TASK": -0.33, "r²SCAN": -0.14}, "against amorphous InGaZn₄O₇": {"in the gap": ["HSE06", "HISS"], "under the valence edge": ["TASK", "r²SCAN"]}, "in_HSE06": {"both_charges_can_be_the_lowest": true, "mass_weighted_distortion_angstrom_root_u": 33.1, "note": "The two charges differ in their bonds, so the distortion and any relaxation energy include that rebonding, which may have a barrier.", "from the edges of amorphous InGaZn₄O₇, eV": {"over_valence": 0.84, "under_conduction": 1.63}, "from the edges of amorphous HfO₂, eV": {"over_valence": 0.87, "under_conduction": 4.69}, "at the fixed atoms of charge +2": {"vertical_level_eV": 2.83, "relaxation_energy_eV": 1.99}, "eV in a cell of twice the area": 0.49}}, {"charges": "+1/0", "eV": {"HSE06": 1.54, "HISS": 1.99, "TASK": 0.47, "r²SCAN": 0.5}, "against amorphous InGaZn₄O₇": {"in the gap": ["HSE06", "HISS", "TASK", "r²SCAN"]}, "in_HSE06": {"both_charges_can_be_the_lowest": false, "mass_weighted_distortion_angstrom_root_u": 6.3, "note": "The two charges differ in their bonds, so the distortion and any relaxation energy include that rebonding, which may have a barrier.", "from the edges of amorphous InGaZn₄O₇, eV": {"over_valence": 1.54, "under_conduction": 0.93}, "from the edges of amorphous HfO₂, eV": {"over_valence": 1.57, "under_conduction": 3.99}, "eV in a cell of twice the area": 1.87}}, {"charges": "+1/−1", "eV": {"HSE06": 1.48, "HISS": 1.99, "TASK": 0.39, "r²SCAN": 0.58}, "against amorphous InGaZn₄O₇": {"in the gap": ["HSE06", "HISS", "TASK", "r²SCAN"]}, "in_HSE06": {"both_charges_can_be_the_lowest": true, "note": "The two charges differ in their bonds, so the distortion and any relaxation energy include that rebonding, which may have a barrier.", "from the edges of amorphous InGaZn₄O₇, eV": {"over_valence": 1.48, "under_conduction": 0.99}, "from the edges of amorphous HfO₂, eV": {"over_valence": 1.51, "under_conduction": 4.04}}}, {"charges": "0/−1", "eV": {"HSE06": 1.43, "HISS": 1.99, "TASK": 0.31, "r²SCAN": 0.67}, "against amorphous InGaZn₄O₇": {"in the gap": ["HSE06", "HISS", "TASK", "r²SCAN"]}, "in_HSE06": {"both_charges_can_be_the_lowest": false, "note": "The two charges differ in their bonds, so the distortion and any relaxation energy include that rebonding, which may have a barrier.", "from the edges of amorphous InGaZn₄O₇, eV": {"over_valence": 1.43, "under_conduction": 1.05}, "from the edges of amorphous HfO₂, eV": {"over_valence": 1.45, "under_conduction": 4.1}, "at the fixed atoms of charge 0": {"vertical_level_eV": 3.05, "relaxation_energy_eV": 1.62}}}], "U = E(q+1) + E(q−1) − 2E(q), in eV, by q": {"+2": {"HSE06": 0.33, "HISS": 0.38, "TASK": 0.31}, "+1": {"HSE06": 0.7, "HISS": 0.72, "TASK": 0.8, "r²SCAN": 0.63}, "0": {"HSE06": -0.11, "HISS": 0.01, "TASK": -0.17, "r²SCAN": 0.17}}, "charge_states": [{"charge": "+3", "in_HSE06": {"net_spin_moment_mu_B": 0, "atoms": [{"atom": "Cl264", "bonds_angstrom": {"Zn58": 2.542, "In18": 2.555, "Hf183": 2.7, "Hf148": 2.872, "Hf160": 3.06}, "iao_charge": -0.3}, {"atom": "In18", "bonds_angstrom": {"O126": 2.043, "O257": 2.076, "O252": 2.132, "O263": 2.281, "Cl264": 2.555}, "iao_charge": 1.06, "iao_charge_in_the_clean_stack": 1.07}, {"atom": "O197", "bonds_angstrom": {"O226": 1.416, "O188": 1.425}, "bond_angles_degrees": [105.8], "iao_charge": -0.05, "iao_charge_in_the_clean_stack": -1.1}, {"atom": "Zn51", "bonds_angstrom": {"O193": 1.912, "O252": 1.912, "O110": 2.134, "O93": 2.139}, "bond_angles_degrees": [83.2, 96.8, 101.1, 103.8, 119.0, 146.4], "iao_charge": 1.48, "iao_charge_in_the_clean_stack": 1.48}, {"atom": "O226", "bonds_angstrom": {"O197": 1.416, "Zn38": 2.012, "Zn30": 2.184, "Hf148": 2.419}, "bond_angles_degrees": [71.4, 88.6, 107.7, 120.3, 128.0, 132.6], "iao_charge": -0.62, "iao_charge_in_the_clean_stack": -1.25}, {"atom": "Zn52", "bonds_angstrom": {"O93": 2.003, "O203": 2.083, "O134": 2.091, "O235": 2.138}, "bond_angles_degrees": [75.2, 84.0, 89.0, 101.5, 114.3, 151.2], "iao_charge": 1.49, "iao_charge_in_the_clean_stack": 1.48}, {"atom": "O252", "bonds_angstrom": {"Zn51": 1.912, "Zn60": 1.957, "In18": 2.132}, "bond_angles_degrees": [105.3, 114.1, 127.7], "iao_charge": -1.17, "iao_charge_in_the_clean_stack": -1.24}, {"atom": "Zn58", "bonds_angstrom": {"O223": 1.9, "O120": 1.968, "O90": 1.986, "Cl264": 2.542}, "bond_angles_degrees": [73.5, 86.7, 108.6, 114.0, 119.8, 126.1], "iao_charge": 1.46, "iao_charge_in_the_clean_stack": 1.48}], "new_bonds_angstrom": {"Ga3–O67": 1.98, "In18–Cl264": 2.55, "Zn30–O263": 2.14, "Zn51–O93": 2.14, "Zn51–O110": 2.13, "Zn52–O134": 2.09, "Zn54–O120": 2.03, "Zn58–Cl264": 2.54, "Zn60–O74": 2.08, "Hf148–Cl264": 2.87, "Hf160–Cl264": 3.06, "Hf171–O227": 2.73, "Hf180–O214": 2.49, "Hf183–Cl264": 2.7, "O188–O197": 1.43, "O197–O226": 1.42}, "broken_bonds_angstrom": {"In18–O197": 2.81, "Zn51–O197": 2.48, "Zn51–O226": 3.17, "Zn52–O252": 2.64, "Zn58–O197": 4.35, "Zn60–O223": 2.98}, "largest_move_of_a_host_atom_angstrom": {"within 5 Å": 1.62, "beyond": 0.91}, "included_correction_for_periodic_images_eV": 0.3, "near_atoms_angstrom": {"Zn51": [-1.24, 1.06, 0.53], "O252": [0.44, 1.94, 0.28], "O223": [1.92, -0.88, -0.63], "Zn60": [1.65, 1.11, 1.58], "O193": [-2.55, -0.11, -0.23], "O110": [-1.53, -0.15, 2.26], "O197": [-1.33, 1.76, -1.84], "O208": [1.59, -0.6, 2.47], "Zn61": [-2.13, -1.76, -1.23], "Zn58": [1.2, -1.76, -2.15], "Cl264": [0.7, 0.55, -3.07], "In18": [1.37, 2.49, -1.55], "Zn25": [-0.17, -1.53, 2.87], "O103": [0.33, -2.92, 1.42], "O90": [-0.52, -2.7, -1.8], "In13": [-2.14, 0.94], "O188": [-2.2, 1.12, -2.77], "O93": [-2.54, 2.72, 0.85], "Zn27": [0.14, -3.82, -0.31], "O226": [-1.72, 3.12, -1.82], "O257": [3.14, 1.64, -2.23], "Zn52": [-1.02, 4.01, 1.05], "O235": [-0.63, 3.19, 2.98], "O126": [1.28, 4.43, -0.94], "O120": [1.94, -1.72, -3.97], "Zn38": [-3.49, 3.24, -0.87], "O263": [0.51, 3.56, -3.38], "Hf148": [-1.12, 2.53, -4.09], "Hf183": [3.17, 0.09, -4.05], "Zn30": [-0.45, 4.89, -2.01], "O134": [-1.07, -5.38, -0.28], "Hf160": [0.44, -0.9, -5.75], "O203": [-1.91, -5.45, 2.12]}}, "change of HSE06's formation energy in a cell of twice the area, eV": 0.41}, {"charge": "+2", "formation_energy_eV": {"HSE06": -0.57, "HISS": -1.42, "r²SCAN": 0.92}, "in_HSE06": {"net_spin_moment_mu_B": 1, "atoms": [{"atom": "Cl264", "bonds_angstrom": {"Zn58": 2.506, "In18": 2.555, "Hf183": 2.716, "Hf148": 2.734, "Hf160": 3.138}, "iao_charge": -0.28}, {"atom": "O197", "bonds_angstrom": {"O226": 1.309, "In18": 2.45, "Hf148": 2.473}, "bond_angles_degrees": [84.7, 90.6, 112.7], "iao_charge": -0.27, "iao_charge_in_the_clean_stack": -1.1}, {"atom": "O226", "bonds_angstrom": {"O197": 1.309, "Zn38": 2.043, "Zn30": 2.105}, "bond_angles_degrees": [109.3, 111.8, 135.1], "iao_charge": -0.42, "iao_charge_in_the_clean_stack": -1.25}, {"atom": "Zn51", "bonds_angstrom": {"O193": 1.904, "O252": 1.917, "O93": 2.178, "O110": 2.192}, "bond_angles_degrees": [82.7, 97.0, 100.1, 101.8, 114.9, 151.1], "iao_charge": 1.48, "iao_charge_in_the_clean_stack": 1.48}, {"atom": "Zn52", "bonds_angstrom": {"O93": 2.008, "O203": 2.08, "O134": 2.09, "O235": 2.145}, "bond_angles_degrees": [75.3, 84.7, 88.6, 101.6, 115.3, 151.2], "iao_charge": 1.48, "iao_charge_in_the_clean_stack": 1.48}, {"atom": "O252", "bonds_angstrom": {"Zn51": 1.917, "Zn60": 1.93, "In18": 2.158}, "bond_angles_degrees": [108.0, 116.9, 119.3], "iao_charge": -1.18, "iao_charge_in_the_clean_stack": -1.24}, {"atom": "Zn58", "bonds_angstrom": {"O223": 1.906, "O120": 1.967, "O90": 1.98, "Cl264": 2.506}, "bond_angles_degrees": [74.8, 86.3, 108.4, 113.1, 117.4, 129.3], "iao_charge": 1.46, "iao_charge_in_the_clean_stack": 1.48}, {"atom": "Zn60", "bonds_angstrom": {"O208": 1.924, "O252": 1.93, "O74": 2.088, "O222": 2.1}, "bond_angles_degrees": [84.1, 104.4, 105.8, 108.4, 110.7, 132.8], "iao_charge": 1.48, "iao_charge_in_the_clean_stack": 1.48}], "new_bonds_angstrom": {"Ga3–O67": 2.02, "In18–Cl264": 2.56, "Zn30–O263": 2.17, "Zn51–O93": 2.18, "Zn51–O110": 2.19, "Zn52–O134": 2.09, "Zn54–O120": 2.04, "Zn58–Cl264": 2.51, "Zn60–O74": 2.09, "Hf148–Cl264": 2.73, "Hf160–Cl264": 3.14, "Hf183–Cl264": 2.72, "O197–O226": 1.31}, "broken_bonds_angstrom": {"Zn51–O197": 2.33, "Zn51–O226": 3.17, "Zn52–O252": 2.66, "Zn58–O197": 4.66, "Zn60–O223": 2.98}, "largest_move_of_a_host_atom_angstrom": {"within 5 Å": 1.82, "beyond": 0.84}, "hirshfeld_spins": {"O197": 0.46, "O226": 0.4}, "hyperfine_couplings_MHz": [{"atom": "O197", "isotope": "O-17", "isotropic": -47.2, "principal_values": [-226.6, 40.6, 44.4]}, {"atom": "O226", "isotope": "O-17", "isotropic": -44.1, "principal_values": [-198.6, 31.1, 35.1]}, {"atom": "O188", "isotope": "O-17", "isotropic": -17.4, "principal_values": [-32.7, -9.9, -9.6]}, {"atom": "O252", "isotope": "O-17", "isotropic": -12.3, "principal_values": [-25.2, -6.0, -5.7]}], "included_correction_for_periodic_images_eV": 0.09, "near_atoms_angstrom": {"Zn51": [-1.2, 1.13, 0.44], "O252": [0.5, 2.02, 0.37], "O223": [1.9, -0.85, -0.6], "O193": [-2.5, -0.04, -0.31], "Zn60": [1.69, 1.13, 1.61], "O110": [-1.52, -0.11, 2.22], "O197": [-1.11, 2.29, -1.57], "Zn58": [1.2, -1.72, -2.15], "Zn61": [-2.13, -1.73, -1.28], "O208": [1.61, -0.58, 2.5], "Cl264": [0.67, 0.57, -3.0], "Zn25": [-0.17, -1.49, 2.83], "O103": [0.36, -2.89, 1.43], "O90": [-0.51, -2.66, -1.8], "In18": [1.32, 2.57, -1.54], "In13": [2.35, -2.11, 0.95], "Zn27": [0.17, -3.77, -0.31], "O93": [-2.55, 2.78, 0.88], "O222": [3.62, 1.39, 0.83], "O226": [-1.75, 3.43, -1.66], "Zn52": [-1.03, 4.07], "O235": [-0.63, 3.22, 3.01], "O74": [2.26, 2.63, 2.95], "O120": [1.86, -1.7, -4.0], "Hf148": [-1.12, 2.36, -4.04], "Zn38": [-3.58, 3.25, -0.78], "Hf183": [3.13, 0.12, -4.08], "O134": [-1.05, -5.3, -0.24], "Zn30": [-0.43, 5.03, -2.05], "Hf160": [0.43, -0.9, -5.76], "O203": [-1.92, -5.39, 2.16]}}, "change of HSE06's formation energy in a cell of twice the area, eV": 0.13, "higher_forms_without_the_electronic_search": {"HSE06": [{"eV_higher": 0.23, "net_spin_moment_mu_B": 1, "new_bonds_angstrom": {"Ga3–O67": 2.12, "In18–Cl264": 2.62, "Zn51–O93": 2.08, "Zn52–O134": 2.11, "Zn54–O120": 2.14, "Zn58–Cl264": 2.52, "Zn60–O74": 2.12, "O133–O197": 1.46, "Hf148–Cl264": 2.74, "Hf160–O197": 2.17, "Hf180–O214": 2.24, "Hf183–O197": 2.13}, "broken_bonds_angstrom": {"In18–O197": 3.65, "Zn51–O197": 5.39, "Zn52–O252": 2.52, "Zn58–O197": 3.73, "Zn60–O223": 2.92, "Hf148–O197": 3.18}}], "r²SCAN": [{"eV_higher": 0.07, "net_spin_moment_mu_B": 1, "new_bonds_angstrom": {"In18–Cl264": 2.62, "Zn51–O93": 2.07, "Zn52–O134": 2.13, "Zn54–O120": 2.12, "Zn58–Cl264": 2.52, "Zn60–O74": 2.1, "O133–O197": 1.49, "Hf148–Cl264": 2.78, "Hf160–O197": 2.18, "Hf180–O214": 2.24, "Hf183–O197": 2.13}, "broken_bonds_angstrom": {"In18–O197": 3.63, "Zn51–O197": 5.36, "Zn52–O252": 2.39, "Zn58–O197": 3.72, "Zn60–O223": 2.95, "Hf148–O197": 3.17}}, {"eV_higher": 0.28, "net_spin_moment_mu_B": 1, "new_bonds_angstrom": {"Zn51–O93": 2.06, "Zn52–O134": 2.06, "Zn54–O120": 2.18, "Zn58–O121": 2.12, "Zn58–Cl264": 2.6, "Zn60–O74": 2.07, "Hf183–O197": 2.76, "O197–Cl264": 1.63}, "broken_bonds_angstrom": {"Zn51–O197": 3.42, "Zn52–O252": 2.54, "Zn58–O197": 3.43, "Zn60–O223": 3.09}}]}}, {"charge": "+1", "formation_energy_eV": {"HSE06": 0.27, "HISS": -0.15, "r²SCAN": 0.79}, "in_HSE06": {"net_spin_moment_mu_B": 0, "atoms": [{"atom": "Cl264", "bonds_angstrom": {"O223": 1.667}, "iao_charge": 0.2}, {"atom": "Zn38", "bonds_angstrom": {"O189": 1.932, "O198": 2.003, "O209": 2.011, "O226": 2.133}, "bond_angles_degrees": [84.6, 84.7, 106.8, 119.9, 127.6, 128.1], "iao_charge": 1.47, "iao_charge_in_the_clean_stack": 1.48}, {"atom": "O93", "bonds_angstrom": {"Ga1": 1.808, "Zn51": 1.927, "Zn52": 1.95}, "bond_angles_degrees": [94.3, 125.0, 131.9], "iao_charge": -1.16, "iao_charge_in_the_clean_stack": -1.14}, {"atom": "Zn51", "bonds_angstrom": {"O193": 1.859, "O226": 1.915, "O93": 1.927}, "bond_angles_degrees": [97.5, 104.4, 146.4], "iao_charge": 1.45, "iao_charge_in_the_clean_stack": 1.48}, {"atom": "O197", "bonds_angstrom": {"Zn58": 1.965, "In18": 2.247, "Hf183": 2.266, "Hf148": 2.385}, "bond_angles_degrees": [85.7, 94.4, 105.7, 111.8, 131.9, 132.9], "iao_charge": -0.98, "iao_charge_in_the_clean_stack": -1.1}, {"atom": "O252", "bonds_angstrom": {"Zn52": 2.005, "Zn60": 2.007, "Zn65": 2.16, "In18": 2.227}, "bond_angles_degrees": [74.6, 101.2, 113.3, 114.2, 118.6, 127.2], "iao_charge": -1.22, "iao_charge_in_the_clean_stack": -1.24}, {"atom": "Zn58", "bonds_angstrom": {"O90": 1.932, "O197": 1.965, "O120": 2.01, "O141": 2.168}, "bond_angles_degrees": [79.8, 81.0, 86.6, 112.1, 114.0, 158.1], "iao_charge": 1.48, "iao_charge_in_the_clean_stack": 1.48}, {"atom": "O223", "bonds_angstrom": {"Cl264": 1.667, "Zn41": 2.131, "In13": 2.248}, "bond_angles_degrees": [98.4, 107.1, 133.7], "iao_charge": -0.81, "iao_charge_in_the_clean_stack": -1.25}], "new_bonds_angstrom": {"Ga3–O67": 2.07, "In18–O226": 2.39, "Zn38–O209": 2.01, "Zn51–O93": 1.93, "Zn54–O120": 2.16, "Zn58–O141": 2.17, "Zn59–O122": 2.3, "Zn60–Zn65": 2.53, "Zn60–O74": 2.05, "Zn65–O252": 2.16, "Hf171–O202": 2.71, "Hf179–O198": 2.53, "Hf183–O197": 2.27, "O223–Cl264": 1.67}, "broken_bonds_angstrom": {"Zn38–O93": 3.0, "Zn51–O197": 3.61, "Zn51–O252": 3.03, "Zn58–O223": 2.7, "Zn60–O223": 2.99, "Zn65–O221": 3.09, "O119–Hf171": 3.1, "Hf147–O229": 2.96}, "largest_move_of_a_host_atom_angstrom": {"within 5 Å": 1.03, "beyond": 0.88}, "included_correction_for_periodic_images_eV": 0.05, "near_atoms_angstrom": {"Cl264": [0.2, -0.28, -0.1], "O223": [1.74, -0.75, -0.56], "Zn51": [-1.7, 1.56, -0.53], "Zn60": [1.58, 1.1, 1.78], "O193": [-2.63, -0.04, -0.37], "O252": [0.94, 2.56, 0.57], "Zn58": [0.24, -0.87, -2.79], "O110": [-1.59, -0.42, 2.45], "O208": [1.69, -0.65, 2.49], "O90": [-0.62, -2.38, -1.94], "Zn61": [-2.35, -1.77, -1.3], "O103": [0.5, -2.94, 1.43], "O197": [0.81, 0.99, -3.06], "Zn25": [-0.13, -1.68, 2.89], "In18": [1.21, 2.69, -1.64], "In13": [2.48, -2.18, 1.01], "Zn27": [0.29, -3.42, -0.52], "O226": [-1.16, 2.97, -1.71], "Zn41": [3.56, 0.3, -0.91], "O93": [-2.4, 2.67, 0.88], "Zn52": [-0.68, 3.52, 1.26], "Zn65": [2.89, 3.2, 1.26], "O120": [1.68, -1.38, -4.09], "Hf148": [-0.95, 2.35, -3.91], "O141": [-1.0, -1.58, -4.42], "Ga1": [-3.78, 2.23, 1.96], "Hf183": [2.83, 0.42, -3.92], "Zn38": [-3.22, 3.49, -1.88], "O198": [-4.78, 2.26, -2.14], "O209": [-2.94, 3.24, -3.85], "O189": [-3.9, 5.05, -0.96]}}, "change of HSE06's formation energy in a cell of twice the area, eV": -0.22, "higher_forms_without_the_electronic_search": {"HSE06": [{"eV_higher": 0.07, "net_spin_moment_mu_B": 0, "new_bonds_angstrom": {"Ga3–O67": 2.16, "In18–Cl264": 2.48, "Zn51–O93": 2.19, "Zn51–Cl264": 2.58, "Zn54–O120": 2.14, "Zn58–Cl264": 2.43, "Zn60–O74": 2.14, "O133–O197": 1.46, "Hf148–Cl264": 2.75, "Hf160–O197": 2.16, "Hf180–O214": 2.28, "Hf183–O197": 2.14}, "broken_bonds_angstrom": {"In18–O197": 3.72, "Zn51–O197": 5.24, "Zn58–O197": 3.7, "Zn60–O223": 2.81, "Hf148–O197": 3.3}}], "r²SCAN": [{"eV_higher": 0.15, "net_spin_moment_mu_B": 0, "new_bonds_angstrom": {"In18–Cl264": 2.49, "Zn51–O93": 2.18, "Zn51–Cl264": 2.58, "Zn54–O120": 2.12, "Zn58–Cl264": 2.43, "Zn60–O74": 2.14, "O133–O197": 1.49, "Hf148–Cl264": 2.75, "Hf160–O197": 2.17, "Hf180–O214": 2.28, "Hf183–O197": 2.14}, "broken_bonds_angstrom": {"In18–O197": 3.71, "Zn51–O197": 5.22, "Zn58–O197": 3.68, "Zn60–O223": 2.81, "Hf148–O197": 3.27}}, {"eV_higher": 0.26, "net_spin_moment_mu_B": 0, "new_bonds_angstrom": {"In18–Cl264": 2.61, "Zn30–O263": 2.23, "Zn51–O93": 2.19, "Zn52–O226": 2.24, "Zn54–O120": 2.02, "Zn58–Cl264": 2.45, "Zn60–O74": 2.08, "Hf148–Cl264": 2.7, "Hf160–Cl264": 3.11, "Hf183–Cl264": 2.68, "O197–O226": 1.47}, "broken_bonds_angstrom": {"Zn51–O226": 2.82, "Zn58–O197": 4.53, "Zn60–O223": 2.88, "Hf147–O229": 2.85, "Hf148–O226": 3.06}}, {"eV_higher": 0.49, "net_spin_moment_mu_B": 0, "new_bonds_angstrom": {"In18–Cl264": 2.66, "Zn51–O93": 2.07, "Zn52–O134": 2.07, "Zn54–O120": 2.01, "Zn58–O121": 2.2, "Zn58–Cl264": 2.59, "Zn60–O74": 2.12, "Hf160–O197": 2.45, "Hf180–O214": 2.61, "Hf183–O197": 2.25, "O197–Cl264": 1.69}, "broken_bonds_angstrom": {"In18–O197": 3.02, "Zn51–O197": 4.24, "Zn52–O252": 2.49, "Zn58–O197": 3.39, "Zn60–O223": 2.89, "O119–Hf171": 3.0, "Hf147–O229": 2.84}}, {"eV_higher": 0.54, "net_spin_moment_mu_B": 0, "new_bonds_angstrom": {"Zn30–O263": 2.2, "Zn51–O93": 2.06, "Zn51–Cl264": 2.59, "Zn52–O134": 2.09, "Zn54–O120": 2.2, "Zn58–Cl264": 2.46, "Zn60–O74": 2.13, "O197–Cl264": 1.67}, "broken_bonds_angstrom": {"Zn51–O197": 3.36, "Zn52–O252": 2.38, "Zn58–O197": 3.34, "Zn60–O223": 2.91, "O119–Hf171": 3.01, "Hf147–O229": 2.91}}, {"eV_higher": 0.7, "net_spin_moment_mu_B": 0, "new_bonds_angstrom": {"In18–Cl264": 2.56, "Zn30–O197": 2.0, "Zn52–O226": 2.16, "Zn54–O120": 2.07, "Zn58–Cl264": 2.45, "Zn60–O74": 2.1, "Hf148–Cl264": 2.76, "Hf183–Cl264": 2.81, "O197–O226": 1.44}, "broken_bonds_angstrom": {"Zn30–O226": 2.77, "Zn51–O197": 2.88, "Zn58–O197": 5.22, "Zn60–O223": 2.81, "Hf148–O226": 3.26}}, {"eV_higher": 1.06, "net_spin_moment_mu_B": 0, "new_bonds_angstrom": {"Zn30–O263": 2.19, "Zn51–O93": 2.15, "Zn54–O120": 2.16, "Zn60–O74": 2.18, "Hf160–Cl264": 2.71, "Hf180–O214": 2.23, "Hf183–Cl264": 2.5, "O197–Cl264": 1.69}, "broken_bonds_angstrom": {"Zn51–O197": 2.84, "Zn58–O197": 2.42, "Zn60–O223": 2.65, "O135–Hf166": 3.0}}]}}, {"charge": "0", "formation_energy_eV": {"HSE06": 1.82, "HISS": 1.84, "r²SCAN": 1.28}, "in_HSE06": {"net_spin_moment_mu_B": 1, "atoms": [{"atom": "Cl264", "bonds_angstrom": {"Zn51": 2.317, "Zn60": 2.523}, "bond_angles_degrees": [109.8], "iao_charge": -0.48}, {"atom": "O223", "bonds_angstrom": {"Zn41": 2.006, "Zn58": 2.144, "In13": 2.219}, "bond_angles_degrees": [101.2, 119.7, 138.7], "iao_charge": -0.78, "iao_charge_in_the_clean_stack": -1.25}, {"atom": "Zn38", "bonds_angstrom": {"O189": 1.939, "O198": 2.021, "O209": 2.029, "O226": 2.097}, "bond_angles_degrees": [82.5, 85.0, 106.2, 120.6, 125.0, 129.8], "iao_charge": 1.47, "iao_charge_in_the_clean_stack": 1.48}, {"atom": "O93", "bonds_angstrom": {"Ga1": 1.808, "Zn52": 1.949, "Zn51": 1.953}, "bond_angles_degrees": [96.0, 124.6, 130.0], "iao_charge": -1.16, "iao_charge_in_the_clean_stack": -1.14}, {"atom": "Zn51", "bonds_angstrom": {"O193": 1.911, "O93": 1.953, "O226": 1.979, "Cl264": 2.317}, "bond_angles_degrees": [88.3, 92.8, 101.8, 113.2, 118.9, 143.8], "iao_charge": 1.45, "iao_charge_in_the_clean_stack": 1.48}, {"atom": "O197", "bonds_angstrom": {"Zn58": 2.015, "In18": 2.234, "Hf183": 2.247, "Hf148": 2.372}, "bond_angles_degrees": [85.8, 90.4, 106.0, 122.0, 122.1, 132.9], "iao_charge": -0.97, "iao_charge_in_the_clean_stack": -1.1}, {"atom": "O252", "bonds_angstrom": {"Zn52": 1.993, "Zn60": 2.025, "Zn65": 2.078, "In18": 2.206}, "bond_angles_degrees": [76.4, 104.2, 113.1, 113.9, 120.5, 124.2], "iao_charge": -1.21, "iao_charge_in_the_clean_stack": -1.24}, {"atom": "Zn60", "bonds_angstrom": {"O208": 1.913, "O252": 2.025, "O74": 2.108, "O222": 2.202, "Cl264": 2.523, "Zn65": 2.538}, "iao_charge": 1.46, "iao_charge_in_the_clean_stack": 1.48}], "new_bonds_angstrom": {"Ga3–O67": 2.07, "In18–O226": 2.38, "Zn38–O209": 2.03, "Zn51–O93": 1.95, "Zn51–Cl264": 2.32, "Zn54–O120": 2.16, "Zn60–Zn65": 2.54, "Zn60–O74": 2.11, "Zn60–Cl264": 2.52, "Zn65–O252": 2.08, "Hf171–O202": 2.67, "Hf179–O198": 2.42, "Hf183–O197": 2.25}, "broken_bonds_angstrom": {"Zn38–O93": 2.92, "Zn51–O197": 3.63, "Zn51–O252": 3.18, "Zn60–O223": 3.29, "Zn65–O221": 3.11, "O119–Hf171": 3.12, "Hf147–O229": 2.97}, "largest_move_of_a_host_atom_angstrom": {"within 5 Å": 1.04, "beyond": 0.84}, "hirshfeld_spins": {"O223": 0.74, "Cl264": 0.17}, "hyperfine_couplings_MHz": [{"atom": "O223", "isotope": "O-17", "isotropic": -69.8, "principal_values": [-312.9, 50.7, 52.8]}, {"atom": "Cl264", "isotope": "Cl-35", "isotropic": 70.2, "principal_values": [34.3, 34.4, 141.7]}, {"atom": "Zn41", "isotope": "Zn-67", "isotropic": -14.6, "principal_values": [-16.5, -15.1, -12.3]}, {"atom": "O244", "isotope": "O-17", "isotropic": -4.8, "principal_values": [-10.3, -2.0, -1.9]}], "localised_orbitals": [{"eV": 2.73, "spin": "down", "filling": 0.0, "share_on_the_near_atoms": 0.9, "largest_shares": {"O223": 0.67, "Cl264": 0.17}}], "included_correction_for_periodic_images_eV": 0.0, "near_atoms_angstrom": {"Cl264": [0.0, 0.0, 0.0], "Zn51": [-1.73, 1.45, -0.53], "O223": [2.0, -0.94, -0.87], "Zn60": [1.54, 1.68], "Zn58": [0.56, -0.91, -2.46], "O252": [0.98, 2.69, 0.58], "O193": [-2.93, -0.03, -0.39], "O208": [1.66, -0.66, 2.46], "O110": [-1.69, -0.45, 2.51], "O90": [-0.62, -2.35, -1.91], "Zn61": [-2.34, -1.7, -1.28], "Zn25": [-0.18, -1.66, 2.8], "O103": [0.48, -2.94, 1.42], "O197": [0.83, 1.0, -3.06], "In18": [1.19, 2.66, -1.62], "In13": [2.45, -2.14, 0.95], "Zn27": [0.27, -3.44, -0.52], "O226": [-1.17, 2.95, -1.69], "O93": [-2.42, 2.65, 0.85], "Zn41": [3.59, 0.28, -0.93], "Zn52": [-0.71, 3.52, 1.22], "O222": [3.54, 1.33, 0.81], "Zn65": [2.87, 3.2, 1.27], "O74": [2.23, 2.55, 3.03], "Hf148": [-0.96, 2.32, -3.88], "Ga1": [-3.78, 2.26, 1.97], "Hf183": [2.85, 0.46, -3.9], "Zn38": [-3.2, 3.45, -1.84], "O198": [-4.8, 2.28, -2.22], "O209": [-2.92, 3.26, -3.84], "O189": [-3.89, 5.04, -0.96]}}, "change of HSE06's formation energy in a cell of twice the area, eV": 0.1, "higher_forms_without_the_electronic_search": {"r²SCAN": [{"eV_higher": 0.54, "net_spin_moment_mu_B": 1, "new_bonds_angstrom": {"In18–O226": 2.47, "In18–Cl264": 2.7, "Zn51–O93": 2.03, "Zn52–O134": 2.16, "Zn54–O120": 2.02, "Zn58–Cl264": 2.51, "Zn60–O74": 2.16, "Zn60–O197": 1.91, "Zn65–O252": 2.05, "Hf148–Cl264": 2.74, "Hf160–Cl264": 3.13, "Hf183–Cl264": 2.68}, "broken_bonds_angstrom": {"Zn51–O252": 3.24, "Zn58–O197": 3.9, "Zn60–O223": 2.8, "Zn60–O252": 2.85, "Zn65–O221": 3.07, "O119–Hf171": 3.0, "Hf147–O229": 2.83, "Hf148–O197": 4.4}}, {"eV_higher": 0.78, "net_spin_moment_mu_B": 1, "new_bonds_angstrom": {"In18–Cl264": 2.5, "Zn30–O263": 2.22, "Zn51–O93": 2.11, "Zn51–Cl264": 2.54, "Zn52–O134": 2.18, "Zn54–O120": 2.02, "Zn58–Cl264": 2.47, "Zn60–O74": 2.12, "O133–Hf144": 2.58, "Hf148–Cl264": 2.85, "Hf160–O197": 2.18, "Hf180–O214": 2.32, "Hf183–O197": 2.06}, "broken_bonds_angstrom": {"In18–O197": 3.26, "Zn51–O197": 4.79, "Zn58–O197": 3.33, "Zn60–O223": 2.93, "Hf148–O197": 2.92}}, {"eV_higher": 1.02, "net_spin_moment_mu_B": 1, "new_bonds_angstrom": {"In18–O226": 2.41, "In18–Cl264": 2.84, "Zn30–O263": 2.07, "Zn38–O209": 2.2, "Zn51–O93": 2.02, "Zn51–Cl264": 2.4, "Zn52–O134": 2.1, "Zn54–O120": 2.14, "Zn58–Cl264": 2.34, "Zn60–O74": 2.11, "Zn61–Cl264": 2.61, "Hf171–O202": 2.75, "Hf179–O198": 2.48, "Hf183–O197": 2.27}, "broken_bonds_angstrom": {"Zn25–O87": 2.72, "Zn38–O93": 2.4, "Zn51–O197": 4.0, "Zn58–O197": 3.32, "Zn60–O223": 3.06, "O119–Hf171": 3.15, "Hf147–O229": 2.92}}, {"eV_higher": 1.31, "net_spin_moment_mu_B": 1, "new_bonds_angstrom": {"Zn30–O263": 2.21, "Zn54–O120": 2.14, "Zn60–O74": 2.12, "O133–Hf144": 2.43, "Hf148–Cl264": 2.73, "Hf160–Cl264": 2.61, "Hf180–O214": 2.19, "Hf183–Cl264": 2.57}, "broken_bonds_angstrom": {"Zn60–O223": 2.87, "O135–Hf166": 3.05, "Hf148–O197": 3.22, "Hf160–O214": 3.04}}, {"eV_higher": 1.51, "net_spin_moment_mu_B": 1, "new_bonds_angstrom": {"Zn51–O93": 2.23, "Zn54–O120": 1.98, "Zn58–Cl264": 2.51, "Zn60–O74": 2.08, "Hf148–Cl264": 2.79, "Hf160–Cl264": 2.78, "Hf180–O214": 2.35, "Hf183–Cl264": 2.5}, "broken_bonds_angstrom": {"Zn51–O226": 2.99, "Zn54–O206": 2.51, "Zn58–O197": 3.79, "Zn60–O223": 3.0}}, {"eV_higher": 1.69, "net_spin_moment_mu_B": 1, "new_bonds_angstrom": {"In17–O99": 2.3, "Zn51–O93": 2.29, "Zn54–O120": 2.0, "Zn58–O121": 2.19, "Zn58–Cl264": 2.47, "Zn60–O74": 2.14, "O120–Hf155": 2.33, "Hf160–Cl264": 2.65, "Hf183–Cl264": 2.47}, "broken_bonds_angstrom": {"Zn58–O197": 3.91, "Zn60–O223": 2.82, "O120–Hf160": 3.8}}]}}, {"charge": "−1", "formation_energy_eV": {"HSE06": 3.24, "HISS": 3.83, "r²SCAN": 1.96}, "in_HSE06": {"net_spin_moment_mu_B": 0, "atoms": [{"atom": "Cl264", "bonds_angstrom": {"Zn51": 2.255, "Zn60": 2.425}, "bond_angles_degrees": [121.5], "iao_charge": -0.63}, {"atom": "Zn38", "bonds_angstrom": {"O189": 1.931, "O198": 2.015, "O209": 2.059, "O226": 2.106, "Zn51": 2.619}, "iao_charge": 1.47, "iao_charge_in_the_clean_stack": 1.48}, {"atom": "O93", "bonds_angstrom": {"Ga1": 1.812, "Zn52": 1.952, "Zn51": 2.011}, "bond_angles_degrees": [101.8, 121.0, 125.7], "iao_charge": -1.14, "iao_charge_in_the_clean_stack": -1.14}, {"atom": "Zn42", "bonds_angstrom": {"O198": 1.921, "O193": 1.986, "O259": 2.072}, "bond_angles_degrees": [82.8, 117.5, 147.7], "iao_charge": 1.47, "iao_charge_in_the_clean_stack": 1.48}, {"atom": "O188", "bonds_angstrom": {"Hf180": 2.007, "Hf148": 2.102, "Zn51": 2.17}, "bond_angles_degrees": [103.6, 110.6, 145.8], "iao_charge": -0.94, "iao_charge_in_the_clean_stack": -0.91}, {"atom": "Zn51", "bonds_angstrom": {"O193": 2.0, "O93": 2.011, "O226": 2.075, "O188": 2.17, "Cl264": 2.255, "Zn38": 2.619}, "iao_charge": 1.44, "iao_charge_in_the_clean_stack": 1.48}, {"atom": "O197", "bonds_angstrom": {"Zn58": 2.033, "In18": 2.18, "Hf183": 2.257, "Hf148": 2.452}, "bond_angles_degrees": [83.6, 90.5, 105.1, 116.5, 128.0, 132.3], "iao_charge": -0.98, "iao_charge_in_the_clean_stack": -1.1}, {"atom": "O252", "bonds_angstrom": {"Zn60": 1.973, "Zn52": 2.034, "Zn65": 2.052, "In18": 2.156}, "bond_angles_degrees": [86.8, 106.3, 108.2, 111.6, 119.7, 121.2], "iao_charge": -1.2, "iao_charge_in_the_clean_stack": -1.24}], "new_bonds_angstrom": {"Ga3–O67": 2.11, "In18–O226": 2.43, "Zn38–Zn51": 2.62, "Zn38–O209": 2.06, "Zn51–O93": 2.01, "Zn51–O188": 2.17, "Zn51–Cl264": 2.26, "Zn54–O120": 2.14, "Zn60–Cl264": 2.43, "Zn65–O252": 2.05, "Hf171–O202": 2.71, "Hf179–O198": 2.37, "Hf183–O197": 2.26}, "broken_bonds_angstrom": {"Zn38–O93": 2.71, "Zn42–O188": 2.63, "Zn51–O197": 3.64, "Zn51–O252": 3.51, "Zn65–O221": 3.23, "O119–Hf171": 3.11, "Hf147–O229": 2.94}, "largest_move_of_a_host_atom_angstrom": {"within 5 Å": 1.04, "beyond": 0.59}, "included_correction_for_periodic_images_eV": 0.02, "near_atoms_angstrom": {"Cl264": [-0.57, -0.09, 0.1], "Zn60": [1.55, 0.67, 0.99], "O223": [2.03, -0.66, -0.58], "Zn58": [0.75, -0.86, -2.17], "Zn51": [-2.03, 1.34, -0.85], "O252": [1.02, 2.49, 0.46], "O208": [1.6, -0.67, 2.4], "O90": [-0.6, -2.28, -1.89], "Zn61": [-2.37, -1.64, -1.22], "Zn25": [-0.2, -1.69, 2.75], "O110": [-1.8, -0.51, 2.67], "O197": [0.87, 0.98, -3.02], "O103": [0.47, -3.01, 1.42], "In18": [1.22, 2.66, -1.68], "In13": [2.46, -2.15, 0.87], "O193": [-3.39, -0.05, -0.39], "Zn27": [0.2, -3.4, -0.5], "Zn52": [-0.72, 3.32, 1.11], "O93": [-2.48, 2.61, 0.65], "O226": [-1.18, 3.02, -1.74], "O188": [-2.04, 0.83, -2.96], "Zn65": [2.8, 3.12, 1.26], "Hf148": [-0.96, 2.38, -3.86], "O259": [-3.66, -1.31, -2.75], "Ga1": [-3.74, 2.33, 1.92], "Hf183": [2.9, 0.47, -3.87], "Zn42": [-4.46, 0.45, -1.99], "Zn38": [-3.24, 3.46, -1.81], "Hf180": [-2.65, -0.5, -4.34], "O198": [-4.83, -2.27], "O209": [-2.92, 3.3, -3.84], "O189": [-3.93, 5.05, -0.96]}}, "higher_forms_without_the_electronic_search": {"r²SCAN": [{"eV_higher": 0.13, "net_spin_moment_mu_B": 0, "new_bonds_angstrom": {"In18–O226": 2.27, "Zn38–Zn51": 2.59, "Zn38–O209": 2.13, "Zn42–O244": 2.15, "Zn51–O93": 2.07, "Zn51–O188": 2.11, "Zn51–Cl264": 2.24, "Zn54–O120": 1.97, "Zn56–O79": 2.23, "Zn60–O74": 2.17, "Zn60–Cl264": 2.58, "Zn65–O252": 2.12, "O82–Hf176": 2.6, "O94–Hf153": 2.64, "O133–Hf144": 2.28, "Hf160–O197": 2.24, "Hf171–O227": 2.38, "Hf179–O198": 2.41, "Hf183–O197": 2.1}, "broken_bonds_angstrom": {"In18–O197": 2.79, "Zn38–O93": 2.36, "Zn42–O188": 2.78, "Zn51–O197": 4.0, "Zn51–O252": 3.6, "Zn54–O69": 2.4, "Zn54–O206": 2.65, "Zn60–O223": 3.1, "Zn65–O221": 3.02, "O70–Hf153": 2.94, "O75–Hf165": 3.09, "O119–Hf171": 3.27, "Hf144–O200": 3.36, "Hf144–O247": 2.88, "Hf148–O197": 2.89, "Hf160–O227": 3.22}}, {"eV_higher": 1.23, "net_spin_moment_mu_B": 0, "new_bonds_angstrom": {"Zn30–O263": 2.19, "O133–Hf144": 2.3, "Hf148–Cl264": 2.63, "Hf160–Cl264": 2.57, "Hf166–Cl264": 2.84, "Hf180–O214": 2.14, "Hf183–Cl264": 2.61}, "broken_bonds_angstrom": {"O135–Hf166": 3.11, "Hf160–O214": 2.96}}, {"eV_higher": 2.39, "net_spin_moment_mu_B": 0, "new_bonds_angstrom": {"In17–O99": 2.27, "Zn54–O120": 1.99, "Zn58–O121": 2.17, "Zn58–Cl264": 2.42, "Zn60–O74": 2.18, "O120–Hf155": 2.24, "Hf160–Cl264": 2.51, "Hf183–Cl264": 2.44}, "broken_bonds_angstrom": {"Zn58–O197": 3.89, "Zn60–O223": 2.8, "O120–Hf160": 3.95}}]}}], "charges_tried_and_not_held": {"r²SCAN": {"+3": "a hole lay in the stack's own filled states, wholly or in part"}}, "agreement_of_the_functionals": {"formation_energies_of_one_sign": "3 of 5"}, "run_times": ["r²SCAN relaxation in our DFT code, 22 runs (263 to 264 atoms): 108 to 2,565 s each on 16 vCPUs (AMD EPYC, Intel Xeon, Intel Xeon Platinum 8259CL, Intel Xeon Platinum 8488C).", "search of the defect's forms with the learned potential PET-MAD, 2 runs (264 atoms): 406 to 677 s each on 16 vCPUs (AMD EPYC).", "r²SCAN single point with a search for lower states in our DFT code (263 atoms): 173 s on 32 vCPUs (AMD EPYC).", "r²SCAN rough single points on the proposed forms in our DFT code, 8 runs (264 atoms): 208 to 651 s each on 16 vCPUs (AMD EPYC, Intel Xeon, Intel Xeon 6975P-C).", "relaxations with a learned potential, and not DFT, 8 runs (264 atoms): 8 to 19 s each on one shared H100.", "r²SCAN relaxation in our DFT code, 14 runs (263 to 264 atoms): 18 to 30 s each on one H100.", "r²SCAN single point with a search for lower states in our DFT code, 5 runs (264 atoms): 19 s each on one H100.", "HSE06 relaxation in our DFT code, 2 runs (263 to 526 atoms): 42 to 44 s each on one H200.", "HSE06 single point with a search for lower states in our DFT code (263 atoms): 1,211 s on 32 vCPUs (AMD EPYC).", "HSE06 relaxation in our DFT code, 12 runs (264 to 527 atoms): 26 to 206 s each on one H100.", "HSE06 single point with a search for lower states in our DFT code, 7 runs (264 atoms): 65 to 81 s each on one H100.", "HISS single point with a search for lower states in our DFT code, 5 runs (264 atoms): 84 to 93 s each on one H100.", "HISS single point with a search for lower states in our DFT code (263 atoms): 1,617 s on 32 vCPUs (AMD EPYC).", "TASK single point with a search for lower states in our DFT code, 5 runs (264 atoms): 19 to 32 s each on one H100.", "TASK single point with a search for lower states in our DFT code (263 atoms): 174 s on 32 vCPUs (AMD EPYC)."]}